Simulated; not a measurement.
{"material": "amorphous Ga₀.₆Si₀.₄O₁.₂₄N₀.₃₁ on 4H-SiC", "family": "amorphous insulators on GaN and silicon carbide", "design": {"channel": "4H-SiC", "host": "Ga", "guest": "Si", "share": 0.4, "nitrogen": 0.2}, "what": "one periodic stack of amorphous Ga₀.₆Si₀.₄O₁.₂₄N₀.₃₁ and 4H-SiC(0001), with two interfaces", "formula": "Ga27C120H24N15O66Si138", "method": "Quenched from the melt with the learned potential PET-MAD, and partly relaxed in r²SCAN with the channel's inner planes held. The barriers use this stack's line-up, HSE06 edges for the channel, and dielectric-dependent PBE0 edges for the vibrating glass. The channel is two mirrored halves, whose backs are capped with hydrogen and face each other across a gap.", "check_against_measurements": {"summary": "Barriers for holes were compared with 18 photoemission values from three groups, mostly of simple oxides on GaN. A change of insulator within one group's values was 0.63 eV off, against 1.03 eV for predicting no change, but among the metal oxides alone it was hardly better than predicting no change. Barriers for electrons failed the same check (1.6 eV off, no better than no change), and oxynitrides, the interface's own dipole and the other properties are unchecked.", "properties": {"barrier for holes": {"bar": "missed, with an error in a change of 0.63 eV, where 0.5 was allowed and predicting no change gives 1.03", "least_change_taken_as_resolved": "0.65 eV"}}, "failed": {"barrier for electrons": "an error in a change of 1.63 eV, against a bar of 0.50 and 1.60 for predicting no change"}}, "known_limit": "Against 12 measured cases on GaN and SiC, ten of this method's conduction edges were within about 0.8 eV, as often high as low. MgO's was about 3 eV too low, and that of an oxide of Al and Ti 1.5 eV too high. So a change in the barrier for electrons between insulators was no better than predicting none.", "caveats": ["By our own rule, a cell is partly crystallised if its cations' strongest Bragg peak is over half a perfect crystal's. Glassy ones have 0.15 to 0.4 of it, and some lie between.", "The hybrid's gaps of these glasses can miss those of real films by about 2 eV either way. Silica's is 9.9 eV against a measured 8.9 (Afanas'ev and Stesmans, 2000), and MgO's barriers on GaN are 2.3 eV for holes and 0.1 for electrons, against a measured 1.2 and 2.8 (Supardan and colleagues, 2019)."], "quench_ps": 13.8, "partly_crystallised": false, "strongest_bragg_peak_of_the_cations": 0.258, "barriers_ev": {"electrons": -0.257, "holes": 2.26}, "r2scan_gap_at_one_k_point_ev": 1.583, "largest_force_left_ev_angstrom": 0.361, "structure_from_learned_potential": {"lattice_angstrom": [[9.228, 5.328, 0.0], [-9.228, 5.328, 0.0], [0.0, 0.0, 46.607]], "sites_fractional": [["Si", 0.9968, 0.4997, 0.5857], ["Si", 0.1602, 0.8301, 0.5859], ["Si", 0.002, 0.9979, 0.5872], ["Si", 0.1602, 0.3315, 0.5897], ["Si", 0.3306, 0.6639, 0.5863], ["Si", 0.3318, 0.1721, 0.5908], ["Si", 0.4986, 0.5021, 0.5873], ["Si", 0.6674, 0.8378, 0.5877], ["Si", 0.4996, 0.9953, 0.5907], ["Si", 0.6643, 0.337, 0.5902], ["Si", 0.8336, 0.6704, 0.5861], ["Si", 0.8331, 0.172, 0.5886], ["C", 0.1642, 0.6661, 0.5731], ["C", 0.3325, 0.0008, 0.5774], ["C", 0.1658, 0.1677, 0.5753], ["C", 0.3293, 0.4964, 0.5746], ["C", 0.4985, 0.8329, 0.5742], ["C", 0.4988, 0.3333, 0.5749], ["C", 0.6658, 0.6696, 0.5744], ["C", 0.8362, 0.0041, 0.5751], ["C", 0.6626, 0.1668, 0.5763], ["C", 0.8299, 0.4996, 0.5744], ["C", 0.9987, 0.8337, 0.5722], ["C", 0.9989, 0.335, 0.574], ["Si", 0.1662, 0.6665, 0.5332], ["Si", 0.334, 0.001, 0.5351], ["Si", 0.167, 0.1673, 0.5345], ["Si", 0.3322, 0.4986, 0.5341], ["Si", 0.5, 0.8337, 0.534], ["Si", 0.4996, 0.3326, 0.5345], ["Si", 0.6662, 0.6672, 0.5339], ["Si", 0.8341, 0.0011, 0.5343], ["Si", 0.6653, 0.1666, 0.535], ["Si", 0.832, 0.4991, 0.5338], ["Si", 0.9998, 0.8336, 0.5328], ["Si", 0.0001, 0.3333, 0.5338], ["C", 0.1667, 0.5, 0.5206], ["C", 0.3333, 0.8333, 0.5206], ["C", 0.1667, 1.0, 0.5206], ["C", 0.3333, 0.3333, 0.5206], ["C", 0.5, 0.6667, 0.5206], ["C", 0.5, 0.1667, 0.5206], ["C", 0.6667, 0.5, 0.5206], ["C", 0.8333, 0.8333, 0.5206], ["C", 0.6667, 1.0, 0.5206], ["C", 0.8333, 0.3333, 0.5206], ["C", 0.0, 0.6667, 0.5206], ["C", 0.0, 0.1667, 0.5206], ["Si", 0.1667, 0.5, 0.4799], ["Si", 0.3333, 0.8333, 0.4799], ["Si", 0.1667, 1.0, 0.4799], ["Si", 0.3333, 0.3333, 0.4799], ["Si", 0.5, 0.6667, 0.4799], ["Si", 0.5, 0.1667, 0.4799], ["Si", 0.6667, 0.5, 0.4799], ["Si", 0.8333, 0.8333, 0.4799], ["Si", 0.6667, 1.0, 0.4799], ["Si", 0.8333, 0.3333, 0.4799], ["Si", 0.0, 0.6667, 0.4799], ["Si", 0.0, 0.1667, 0.4799], ["C", 0.1667, 0.6667, 0.4664], ["C", 0.3333, 0.0, 0.4664], ["C", 0.1667, 0.1667, 0.4664], ["C", 0.3333, 0.5, 0.4664], ["C", 0.5, 0.8333, 0.4664], ["C", 0.5, 0.3333, 0.4664], ["C", 0.6667, 0.6667, 0.4664], ["C", 0.8333, 0.0, 0.4664], ["C", 0.6667, 0.1667, 0.4664], ["C", 0.8333, 0.5, 0.4664], ["C", 0.0, 0.8333, 0.4664], ["C", 0.0, 0.3333, 0.4664], ["Si", 0.1667, 0.6667, 0.4259], ["Si", 0.3333, 0.0, 0.4259], ["Si", 0.1667, 0.1667, 0.4259], ["Si", 0.3333, 0.5, 0.4259], ["Si", 0.5, 0.8333, 0.4259], ["Si", 0.5, 0.3333, 0.4259], ["Si", 0.6667, 0.6667, 0.4259], ["Si", 0.8333, 0.0, 0.4259], ["Si", 0.6667, 0.1667, 0.4259], ["Si", 0.8333, 0.5, 0.4259], ["Si", 0.0, 0.8333, 0.4259], ["Si", 0.0, 0.3333, 0.4259], ["C", 1.0, 0.5, 0.4125], ["C", 0.1667, 0.8333, 0.4125], ["C", 0.0, 0.0, 0.4125], ["C", 0.1667, 0.3333, 0.4125], ["C", 0.3333, 0.6667, 0.4125], ["C", 0.3333, 0.1667, 0.4125], ["C", 0.5, 0.5, 0.4125], ["C", 0.6667, 0.8333, 0.4125], ["C", 0.5, 1.0, 0.4125], ["C", 0.6667, 0.3333, 0.4125], ["C", 0.8333, 0.6667, 0.4125], ["C", 0.8333, 0.1667, 0.4125], ["Si", 1.0, 0.5, 0.3719], ["Si", 0.1667, 0.8333, 0.3719], ["Si", 0.0, 0.0, 0.3719], ["Si", 0.1667, 0.3333, 0.3719], ["Si", 0.3333, 0.6667, 0.3719], ["Si", 0.3333, 0.1667, 0.3719], ["Si", 0.5, 0.5, 0.3719], ["Si", 0.6667, 0.8333, 0.3719], ["Si", 0.5, 1.0, 0.3719], ["Si", 0.6667, 0.3333, 0.3719], ["Si", 0.8333, 0.6667, 0.3719], ["Si", 0.8333, 0.1667, 0.3719], ["C", 0.1667, 0.6667, 0.3584], ["C", 0.3333, 0.0, 0.3584], ["C", 0.1667, 0.1667, 0.3584], ["C", 0.3333, 0.5, 0.3584], ["C", 0.5, 0.8333, 0.3584], ["C", 0.5, 0.3333, 0.3584], ["C", 0.6667, 0.6667, 0.3584], ["C", 0.8333, 0.0, 0.3584], ["C", 0.6667, 0.1667, 0.3584], ["C", 0.8333, 0.5, 0.3584], ["C", 0.0, 0.8333, 0.3584], ["C", 0.0, 0.3333, 0.3584], ["H", 0.1667, 0.6667, 0.3354], ["H", 0.3333, 0.0, 0.3354], ["H", 0.1667, 0.1667, 0.3354], ["H", 0.3333, 0.5, 0.3354], ["H", 0.5, 0.8333, 0.3354], ["H", 0.5, 0.3333, 0.3354], ["H", 0.6667, 0.6667, 0.3354], ["H", 0.8333, 0.0, 0.3354], ["H", 0.6667, 0.1667, 0.3354], ["H", 0.8333, 0.5, 0.3354], ["H", 0.0, 0.8333, 0.3354], ["H", 0.0, 0.3333, 0.3354], ["Si", 0.9984, 0.4969, 0.0], ["Si", 0.1701, 0.8277, 0.9966], ["Si", 0.0011, 0.0087, 0.9961], ["Si", 0.1658, 0.3397, 0.0003], ["Si", 0.3369, 0.6707, 0.0022], ["Si", 0.3297, 0.1684, 0.0022], ["Si", 0.5098, 0.5085, 0.9984], ["Si", 0.6655, 0.8385, 0.9992], ["Si", 0.4993, 0.0057, 0.0014], ["Si", 0.6626, 0.3311, 0.0012], ["Si", 0.8336, 0.6671, 0.9995], ["Si", 0.8271, 0.1676, 0.9984], ["C", 0.1649, 0.6646, 0.0136], ["C", 0.3285, 0.9982, 0.0135], ["C", 0.1647, 0.1712, 0.0127], ["C", 0.3381, 0.5025, 0.0128], ["C", 0.5011, 0.8392, 0.0142], ["C", 0.4989, 0.3372, 0.014], ["C", 0.67, 0.6725, 0.0135], ["C", 0.8339, 0.0033, 0.0122], ["C", 0.6653, 0.1681, 0.0148], ["C", 0.8325, 0.4991, 0.0129], ["C", 0.0042, 0.837, 0.0099], ["C", 0.9972, 0.3322, 0.0136], ["Si", 0.1659, 0.6666, 0.054], ["Si", 0.3317, 0.9987, 0.054], ["Si", 0.1655, 0.1671, 0.0537], ["Si", 0.3346, 0.5, 0.0538], ["Si", 0.5008, 0.8349, 0.0543], ["Si", 0.4999, 0.3345, 0.0542], ["Si", 0.6673, 0.6679, 0.0538], ["Si", 0.8337, 0.0006, 0.053], ["Si", 0.6667, 0.1667, 0.0545], ["Si", 0.8333, 0.4997, 0.0538], ["Si", 0.0013, 0.8346, 0.0524], ["Si", 0.9991, 0.3327, 0.0539], ["C", 0.1667, 0.5, 0.0674], ["C", 0.3333, 0.8333, 0.0674], ["C", 0.1667, 1.0, 0.0674], ["C", 0.3333, 0.3333, 0.0674], ["C", 0.5, 0.6667, 0.0674], ["C", 0.5, 0.1667, 0.0674], ["C", 0.6667, 0.5, 0.0674], ["C", 0.8333, 0.8333, 0.0674], ["C", 0.6667, 1.0, 0.0674], ["C", 0.8333, 0.3333, 0.0674], ["C", 0.0, 0.6667, 0.0674], ["C", 0.0, 0.1667, 0.0674], ["Si", 0.1667, 0.5, 0.108], ["Si", 0.3333, 0.8333, 0.108], ["Si", 0.1667, 1.0, 0.108], ["Si", 0.3333, 0.3333, 0.108], ["Si", 0.5, 0.6667, 0.108], ["Si", 0.5, 0.1667, 0.108], ["Si", 0.6667, 0.5, 0.108], ["Si", 0.8333, 0.8333, 0.108], ["Si", 0.6667, 1.0, 0.108], ["Si", 0.8333, 0.3333, 0.108], ["Si", 0.0, 0.6667, 0.108], ["Si", 0.0, 0.1667, 0.108], ["C", 0.1667, 0.6667, 0.1216], ["C", 0.3333, 0.0, 0.1216], ["C", 0.1667, 0.1667, 0.1216], ["C", 0.3333, 0.5, 0.1216], ["C", 0.5, 0.8333, 0.1216], ["C", 0.5, 0.3333, 0.1216], ["C", 0.6667, 0.6667, 0.1216], ["C", 0.8333, 0.0, 0.1216], ["C", 0.6667, 0.1667, 0.1216], ["C", 0.8333, 0.5, 0.1216], ["C", 0.0, 0.8333, 0.1216], ["C", 0.0, 0.3333, 0.1216], ["Si", 0.1667, 0.6667, 0.1621], ["Si", 0.3333, 0.0, 0.1621], ["Si", 0.1667, 0.1667, 0.1621], ["Si", 0.3333, 0.5, 0.1621], ["Si", 0.5, 0.8333, 0.1621], ["Si", 0.5, 0.3333, 0.1621], ["Si", 0.6667, 0.6667, 0.1621], ["Si", 0.8333, 0.0, 0.1621], ["Si", 0.6667, 0.1667, 0.1621], ["Si", 0.8333, 0.5, 0.1621], ["Si", 0.0, 0.8333, 0.1621], ["Si", 0.0, 0.3333, 0.1621], ["C", 1.0, 0.5, 0.1755], ["C", 0.1667, 0.8333, 0.1755], ["C", 0.0, 0.0, 0.1755], ["C", 0.1667, 0.3333, 0.1755], ["C", 0.3333, 0.6667, 0.1755], ["C", 0.3333, 0.1667, 0.1755], ["C", 0.5, 0.5, 0.1755], ["C", 0.6667, 0.8333, 0.1755], ["C", 0.5, 1.0, 0.1755], ["C", 0.6667, 0.3333, 0.1755], ["C", 0.8333, 0.6667, 0.1755], ["C", 0.8333, 0.1667, 0.1755], ["Si", 1.0, 0.5, 0.2161], ["Si", 0.1667, 0.8333, 0.2161], ["Si", 0.0, 0.0, 0.2161], ["Si", 0.1667, 0.3333, 0.2161], ["Si", 0.3333, 0.6667, 0.2161], ["Si", 0.3333, 0.1667, 0.2161], ["Si", 0.5, 0.5, 0.2161], ["Si", 0.6667, 0.8333, 0.2161], ["Si", 0.5, 1.0, 0.2161], ["Si", 0.6667, 0.3333, 0.2161], ["Si", 0.8333, 0.6667, 0.2161], ["Si", 0.8333, 0.1667, 0.2161], ["C", 0.1667, 0.6667, 0.2296], ["C", 0.3333, 0.0, 0.2296], ["C", 0.1667, 0.1667, 0.2296], ["C", 0.3333, 0.5, 0.2296], ["C", 0.5, 0.8333, 0.2296], ["C", 0.5, 0.3333, 0.2296], ["C", 0.6667, 0.6667, 0.2296], ["C", 0.8333, 0.0, 0.2296], ["C", 0.6667, 0.1667, 0.2296], ["C", 0.8333, 0.5, 0.2296], ["C", 0.0, 0.8333, 0.2296], ["C", 0.0, 0.3333, 0.2296], ["H", 0.1667, 0.6667, 0.2526], ["H", 0.3333, 0.0, 0.2526], ["H", 0.1667, 0.1667, 0.2526], ["H", 0.3333, 0.5, 0.2526], ["H", 0.5, 0.8333, 0.2526], ["H", 0.5, 0.3333, 0.2526], ["H", 0.6667, 0.6667, 0.2526], ["H", 0.8333, 0.0, 0.2526], ["H", 0.6667, 0.1667, 0.2526], ["H", 0.8333, 0.5, 0.2526], ["H", 0.0, 0.8333, 0.2526], ["H", 0.0, 0.3333, 0.2526], ["Si", 0.9861, 0.8168, 0.6422], ["N", 0.3146, 0.1332, 0.7516], ["O", 0.1902, 0.802, 0.9613], ["O", 0.4068, 0.4298, 0.7238], ["Si", 0.3531, 0.3683, 0.6917], ["O", 0.7357, 0.5279, 0.8125], ["O", 0.7205, 0.2729, 0.9007], ["O", 0.8084, 0.1786, 0.9645], ["O", 0.5425, 0.5289, 0.9634], ["O", 0.5067, 0.0047, 0.7686], ["Si", 0.482, 0.1681, 0.9542], ["Ga", 0.1675, 0.1225, 0.6518], ["N", 0.5273, 0.6572, 0.8214], ["N", 0.2019, 0.5682, 0.9228], ["Ga", 0.1499, 0.1875, 0.936], ["O", 0.1944, 0.4731, 0.8164], ["Ga", 0.3513, 0.6475, 0.6859], ["O", 0.6074, 0.8241, 0.761], ["Ga", 0.568, 0.6557, 0.7357], ["O", 0.4921, 0.0302, 0.9665], ["O", 0.1279, 0.7999, 0.6212], ["O", 0.8274, 0.1165, 0.7651], ["O", 0.7193, 0.0056, 0.8164], ["Ga", 0.8257, 0.9638, 0.682], ["O", 0.9051, 0.417, 0.8279], ["Ga", 0.9057, 0.0199, 0.8197], ["N", 0.6591, 0.3632, 0.6279], ["O", 0.9427, 0.3065, 0.7229], ["O", 0.4039, 0.9441, 0.7074], ["O", 0.6303, 0.308, 0.9665], ["Ga", 0.8373, 0.4811, 0.6467], ["O", 0.1403, 0.936, 0.6631], ["Ga", 0.6755, 0.1104, 0.7896], ["O", 0.0018, 0.0896, 0.7353], ["Si", 0.1852, 0.34, 0.7977], ["Ga", 0.167, 0.0658, 0.7254], ["O", 0.1595, 0.3545, 0.9646], ["O", 0.0019, 0.1322, 0.6693], ["N", 0.3528, 0.3426, 0.7982], ["Ga", 0.3621, 0.6247, 0.8405], ["O", 0.0521, 0.0323, 0.9053], ["O", 0.7062, 0.0228, 0.6686], ["O", 0.2455, 0.1902, 0.6922], ["Ga", 0.5724, 0.8323, 0.929], ["O", 0.04, 0.7263, 0.8206], ["O", 0.1361, 0.3155, 0.6246], ["Si", 0.1976, 0.8508, 0.8374], ["O", 0.7449, 0.9943, 0.9156], ["O", 0.274, 0.4526, 0.6793], ["N", 0.5987, 0.5205, 0.7618], ["Ga", 0.1678, 0.6624, 0.6376], ["O", 0.8237, 0.6461, 0.965], ["Ga", 0.9762, 0.267, 0.6494], ["O", 0.3485, 0.681, 0.9678], ["O", 0.1506, 0.9035, 0.8664], ["Si", 0.3263, 0.5224, 0.9087], ["O", 0.6709, 0.4763, 0.9204], ["Si", 0.0843, 0.7291, 0.742], ["Si", 0.0792, 0.4237, 0.9429], ["Ga", 0.8204, 0.9182, 0.7527], ["O", 0.7948, 0.4627, 0.7142], ["O", 0.9467, 0.9628, 0.8527], ["O", 0.9962, 0.5057, 0.6221], ["O", 0.0659, 0.5887, 0.7237], ["Si", 0.092, 0.02, 0.872], ["O", 0.9376, 0.6743, 0.7622], ["Ga", 0.2336, 0.8747, 0.6893], ["O", 0.2386, 0.8058, 0.7591], ["O", 0.5016, 0.4985, 0.6222], ["N", 0.2894, 0.344, 0.9142], ["O", 0.6343, 0.2283, 0.8122], ["Ga", 0.5455, 0.5134, 0.8033], ["O", 0.8058, 0.3869, 0.774], ["Ga", 0.8933, 0.7509, 0.6981], ["O", 0.0221, 0.9756, 0.622], ["Si", 0.935, 0.4407, 0.7083], ["O", 0.411, 0.8538, 0.9234], ["O", 0.0039, 0.487, 0.9646], ["O", 0.1197, 0.3396, 0.7657], ["Si", 0.2805, 0.7364, 0.9426], ["O", 0.3365, 0.1673, 0.9665], ["O", 0.5017, 0.7631, 0.6644], ["Ga", 0.757, 0.4952, 0.7513], ["O", 0.4691, 0.1853, 0.9206], ["Ga", 0.8935, 0.7217, 0.7999], ["O", 0.3363, 0.4896, 0.8715], ["O", 0.9438, 0.6603, 0.6662], ["Ga", 0.8773, 0.9353, 0.9309], ["N", 0.3415, 0.2024, 0.6277], ["O", 0.6586, 0.8441, 0.9648], ["O", 0.5064, 0.973, 0.626], ["Ga", 0.6406, 0.8183, 0.8009], ["O", 0.6732, 0.858, 0.6221], ["N", 0.2767, 0.9969, 0.8143], ["Si", 0.3448, 0.3298, 0.8805], ["O", 0.492, 0.3905, 0.6724], ["O", 0.3137, 0.6547, 0.6207], ["Ga", 0.4366, 0.8625, 0.739], ["Ga", 0.2765, 0.1671, 0.8227], ["O", 0.7542, 0.7473, 0.9228], ["O", 0.0813, 0.1761, 0.8095], ["Ga", 0.7916, 0.183, 0.9245], ["Si", 0.6017, 0.3245, 0.9036], ["O", 0.4875, 0.6494, 0.9136], ["Si", 0.6906, 0.6016, 0.9422], ["N", 0.2545, 0.7235, 0.8418], ["N", 0.8453, 0.8633, 0.7916], ["N", 0.2309, 0.1861, 0.8605], ["Si", 0.59, 0.9057, 0.6458], ["O", 0.8326, 0.1924, 0.6229], ["O", 0.991, 0.2909, 0.9212], ["N", 0.083, 0.8528, 0.7176], ["O", 0.8681, 0.8352, 0.6647], ["N", 0.763, 0.8019, 0.7177], ["Ga", 0.0835, 0.5662, 0.8284], ["Ga", 0.3318, 0.0041, 0.7763], ["Si", 0.9773, 0.2237, 0.7477], ["O", 0.9294, 0.3995, 0.6733], ["O", 0.8539, 0.6883, 0.6207], ["O", 0.4158, 0.6895, 0.7238], ["N", 0.0135, 0.038, 0.9599], ["Si", 0.4979, 0.359, 0.6383], ["Ga", 0.4144, 0.3305, 0.7568], ["O", 0.2146, 0.7007, 0.6748], ["Si", 0.7695, 0.3899, 0.8083], ["O", 0.5089, 0.3491, 0.8772]]}, "structure_after_r2scan": {"lattice_angstrom": [[9.228, 5.328, 0.0], [-9.228, 5.328, 0.0], [0.0, 0.0, 46.607]], "sites_fractional": [["Si", 0.9981, 0.4987, 0.5858], ["Si", 0.1607, 0.8286, 0.586], ["Si", 0.0038, 0.9973, 0.5876], ["Si", 0.1656, 0.3363, 0.5885], ["Si", 0.3331, 0.6651, 0.5859], ["Si", 0.3333, 0.1709, 0.5905], ["Si", 0.4999, 0.5016, 0.5876], ["Si", 0.6683, 0.8369, 0.588], ["Si", 0.5001, 0.9946, 0.5906], ["Si", 0.6661, 0.3367, 0.5905], ["Si", 0.8343, 0.6712, 0.5865], ["Si", 0.8365, 0.171, 0.589], ["C", 0.1653, 0.6653, 0.5732], ["C", 0.333, 0.9996, 0.5775], ["C", 0.1669, 0.1678, 0.5756], ["C", 0.3335, 0.4989, 0.5741], ["C", 0.5009, 0.8336, 0.5742], ["C", 0.5003, 0.3331, 0.5751], ["C", 0.6664, 0.669, 0.5747], ["C", 0.8373, 0.0025, 0.5756], ["C", 0.6651, 0.1665, 0.577], ["C", 0.8317, 0.5005, 0.575], ["C", 0.0, 0.8337, 0.5725], ["C", 0.9998, 0.3345, 0.5737], ["Si", 0.1662, 0.6661, 0.5332], ["Si", 0.3339, 0.0004, 0.535], ["Si", 0.1669, 0.167, 0.5345], ["Si", 0.3333, 0.4993, 0.5338], ["Si", 0.5005, 0.8337, 0.5339], ["Si", 0.5, 0.3326, 0.5345], ["Si", 0.6662, 0.6671, 0.534], ["Si", 0.8344, 0.0007, 0.5344], ["Si", 0.6659, 0.1665, 0.5351], ["Si", 0.8323, 0.4993, 0.534], ["Si", 0.9999, 0.8336, 0.533], ["Si", 1.0, 0.3332, 0.5337], ["C", 0.1667, 0.5, 0.5206], ["C", 0.3333, 0.8333, 0.5206], ["C", 0.1667, 1.0, 0.5206], ["C", 0.3333, 0.3333, 0.5206], ["C", 0.5, 0.6667, 0.5206], ["C", 0.5, 0.1667, 0.5206], ["C", 0.6667, 0.5, 0.5206], ["C", 0.8333, 0.8333, 0.5206], ["C", 0.6667, 1.0, 0.5206], ["C", 0.8333, 0.3333, 0.5206], ["C", 0.0, 0.6667, 0.5206], ["C", 0.0, 0.1667, 0.5206], ["Si", 0.1667, 0.5, 0.4799], ["Si", 0.3333, 0.8333, 0.4799], ["Si", 0.1667, 1.0, 0.4799], ["Si", 0.3333, 0.3333, 0.4799], ["Si", 0.5, 0.6667, 0.4799], ["Si", 0.5, 0.1667, 0.4799], ["Si", 0.6667, 0.5, 0.4799], ["Si", 0.8333, 0.8333, 0.4799], ["Si", 0.6667, 1.0, 0.4799], ["Si", 0.8333, 0.3333, 0.4799], ["Si", 0.0, 0.6667, 0.4799], ["Si", 0.0, 0.1667, 0.4799], ["C", 0.1667, 0.6667, 0.4664], ["C", 0.3333, 0.0, 0.4664], ["C", 0.1667, 0.1667, 0.4664], ["C", 0.3333, 0.5, 0.4664], ["C", 0.5, 0.8333, 0.4664], ["C", 0.5, 0.3333, 0.4664], ["C", 0.6667, 0.6667, 0.4664], ["C", 0.8333, 0.0, 0.4664], ["C", 0.6667, 0.1667, 0.4664], ["C", 0.8333, 0.5, 0.4664], ["C", 0.0, 0.8333, 0.4664], ["C", 0.0, 0.3333, 0.4664], ["Si", 0.1667, 0.6667, 0.4259], ["Si", 0.3333, 0.0, 0.4259], ["Si", 0.1667, 0.1667, 0.4259], ["Si", 0.3333, 0.5, 0.4259], ["Si", 0.5, 0.8333, 0.4259], ["Si", 0.5, 0.3333, 0.4259], ["Si", 0.6667, 0.6667, 0.4259], ["Si", 0.8333, 0.0, 0.4259], ["Si", 0.6667, 0.1667, 0.4259], ["Si", 0.8333, 0.5, 0.4259], ["Si", 0.0, 0.8333, 0.4259], ["Si", 0.0, 0.3333, 0.4259], ["C", 1.0, 0.5, 0.4125], ["C", 0.1667, 0.8333, 0.4125], ["C", 0.0, 0.0, 0.4125], ["C", 0.1667, 0.3333, 0.4125], ["C", 0.3333, 0.6667, 0.4125], ["C", 0.3333, 0.1667, 0.4125], ["C", 0.5, 0.5, 0.4125], ["C", 0.6667, 0.8333, 0.4125], ["C", 0.5, 1.0, 0.4125], ["C", 0.6667, 0.3333, 0.4125], ["C", 0.8333, 0.6667, 0.4125], ["C", 0.8333, 0.1667, 0.4125], ["Si", 1.0, 0.5, 0.3719], ["Si", 0.1667, 0.8333, 0.3719], ["Si", 0.0, 0.0, 0.3719], ["Si", 0.1667, 0.3333, 0.3719], ["Si", 0.3333, 0.6667, 0.3719], ["Si", 0.3333, 0.1667, 0.3719], ["Si", 0.5, 0.5, 0.3719], ["Si", 0.6667, 0.8333, 0.3719], ["Si", 0.5, 1.0, 0.3719], ["Si", 0.6667, 0.3333, 0.3719], ["Si", 0.8333, 0.6667, 0.3719], ["Si", 0.8333, 0.1667, 0.3719], ["C", 0.1667, 0.6667, 0.3584], ["C", 0.3333, 0.0, 0.3584], ["C", 0.1667, 0.1667, 0.3584], ["C", 0.3333, 0.5, 0.3584], ["C", 0.5, 0.8333, 0.3584], ["C", 0.5, 0.3333, 0.3584], ["C", 0.6667, 0.6667, 0.3584], ["C", 0.8333, 0.0, 0.3584], ["C", 0.6667, 0.1667, 0.3584], ["C", 0.8333, 0.5, 0.3584], ["C", 0.0, 0.8333, 0.3584], ["C", 0.0, 0.3333, 0.3584], ["H", 0.1667, 0.6667, 0.3354], ["H", 0.3333, 0.0, 0.3354], ["H", 0.1667, 0.1667, 0.3354], ["H", 0.3333, 0.5, 0.3354], ["H", 0.5, 0.8333, 0.3354], ["H", 0.5, 0.3333, 0.3354], ["H", 0.6667, 0.6667, 0.3354], ["H", 0.8333, 0.0, 0.3354], ["H", 0.6667, 0.1667, 0.3354], ["H", 0.8333, 0.5, 0.3354], ["H", 0.0, 0.8333, 0.3354], ["H", 0.0, 0.3333, 0.3354], ["Si", 0.999, 0.4947, 0.0002], ["Si", 0.1707, 0.8246, 0.9967], ["Si", 0.0001, 0.0043, 0.9968], ["Si", 0.1651, 0.3368, 0.0006], ["Si", 0.337, 0.6679, 0.0025], ["Si", 0.3295, 0.1663, 0.0025], ["Si", 0.5092, 0.5059, 0.9987], ["Si", 0.6653, 0.8359, 0.9994], ["Si", 0.4993, 0.0036, 0.0016], ["Si", 0.6626, 0.3291, 0.0013], ["Si", 0.8332, 0.6641, 0.9997], ["Si", 0.8271, 0.1652, 0.9985], ["C", 0.1653, 0.6624, 0.0137], ["C", 0.3283, 0.9965, 0.0135], ["C", 0.1646, 0.1687, 0.0129], ["C", 0.3376, 0.4998, 0.0129], ["C", 0.5009, 0.8372, 0.0142], ["C", 0.4986, 0.3349, 0.014], ["C", 0.6699, 0.6703, 0.0135], ["C", 0.8334, 0.0008, 0.0123], ["C", 0.6656, 0.1663, 0.0148], ["C", 0.8328, 0.4971, 0.0129], ["C", 0.0039, 0.8337, 0.01], ["C", 0.9971, 0.3301, 0.0137], ["Si", 0.1659, 0.6662, 0.054], ["Si", 0.3315, 0.9982, 0.054], ["Si", 0.1655, 0.1668, 0.0538], ["Si", 0.3346, 0.4995, 0.0538], ["Si", 0.5009, 0.8348, 0.0543], ["Si", 0.4998, 0.3343, 0.0542], ["Si", 0.6673, 0.6675, 0.0537], ["Si", 0.8335, 0.0001, 0.0531], ["Si", 0.6668, 0.1664, 0.0544], ["Si", 0.8332, 0.499, 0.0538], ["Si", 0.0012, 0.8337, 0.0525], ["Si", 0.999, 0.3322, 0.054], ["C", 0.1667, 0.5, 0.0674], ["C", 0.3333, 0.8333, 0.0674], ["C", 0.1667, 1.0, 0.0674], ["C", 0.3333, 0.3333, 0.0674], ["C", 0.5, 0.6667, 0.0674], ["C", 0.5, 0.1667, 0.0674], ["C", 0.6667, 0.5, 0.0674], ["C", 0.8333, 0.8333, 0.0674], ["C", 0.6667, 1.0, 0.0674], ["C", 0.8333, 0.3333, 0.0674], ["C", 0.0, 0.6667, 0.0674], ["C", 0.0, 0.1667, 0.0674], ["Si", 0.1667, 0.5, 0.108], ["Si", 0.3333, 0.8333, 0.108], ["Si", 0.1667, 1.0, 0.108], ["Si", 0.3333, 0.3333, 0.108], ["Si", 0.5, 0.6667, 0.108], ["Si", 0.5, 0.1667, 0.108], ["Si", 0.6667, 0.5, 0.108], ["Si", 0.8333, 0.8333, 0.108], ["Si", 0.6667, 1.0, 0.108], ["Si", 0.8333, 0.3333, 0.108], ["Si", 0.0, 0.6667, 0.108], ["Si", 0.0, 0.1667, 0.108], ["C", 0.1667, 0.6667, 0.1216], ["C", 0.3333, 0.0, 0.1216], ["C", 0.1667, 0.1667, 0.1216], ["C", 0.3333, 0.5, 0.1216], ["C", 0.5, 0.8333, 0.1216], ["C", 0.5, 0.3333, 0.1216], ["C", 0.6667, 0.6667, 0.1216], ["C", 0.8333, 0.0, 0.1216], ["C", 0.6667, 0.1667, 0.1216], ["C", 0.8333, 0.5, 0.1216], ["C", 0.0, 0.8333, 0.1216], ["C", 0.0, 0.3333, 0.1216], ["Si", 0.1667, 0.6667, 0.1621], ["Si", 0.3333, 0.0, 0.1621], ["Si", 0.1667, 0.1667, 0.1621], ["Si", 0.3333, 0.5, 0.1621], ["Si", 0.5, 0.8333, 0.1621], ["Si", 0.5, 0.3333, 0.1621], ["Si", 0.6667, 0.6667, 0.1621], ["Si", 0.8333, 0.0, 0.1621], ["Si", 0.6667, 0.1667, 0.1621], ["Si", 0.8333, 0.5, 0.1621], ["Si", 0.0, 0.8333, 0.1621], ["Si", 0.0, 0.3333, 0.1621], ["C", 1.0, 0.5, 0.1755], ["C", 0.1667, 0.8333, 0.1755], ["C", 0.0, 0.0, 0.1755], ["C", 0.1667, 0.3333, 0.1755], ["C", 0.3333, 0.6667, 0.1755], ["C", 0.3333, 0.1667, 0.1755], ["C", 0.5, 0.5, 0.1755], ["C", 0.6667, 0.8333, 0.1755], ["C", 0.5, 1.0, 0.1755], ["C", 0.6667, 0.3333, 0.1755], ["C", 0.8333, 0.6667, 0.1755], ["C", 0.8333, 0.1667, 0.1755], ["Si", 1.0, 0.5, 0.2161], ["Si", 0.1667, 0.8333, 0.2161], ["Si", 0.0, 0.0, 0.2161], ["Si", 0.1667, 0.3333, 0.2161], ["Si", 0.3333, 0.6667, 0.2161], ["Si", 0.3333, 0.1667, 0.2161], ["Si", 0.5, 0.5, 0.2161], ["Si", 0.6667, 0.8333, 0.2161], ["Si", 0.5, 1.0, 0.2161], ["Si", 0.6667, 0.3333, 0.2161], ["Si", 0.8333, 0.6667, 0.2161], ["Si", 0.8333, 0.1667, 0.2161], ["C", 0.1667, 0.6667, 0.2296], ["C", 0.3333, 0.0, 0.2296], ["C", 0.1667, 0.1667, 0.2296], ["C", 0.3333, 0.5, 0.2296], ["C", 0.5, 0.8333, 0.2296], ["C", 0.5, 0.3333, 0.2296], ["C", 0.6667, 0.6667, 0.2296], ["C", 0.8333, 0.0, 0.2296], ["C", 0.6667, 0.1667, 0.2296], ["C", 0.8333, 0.5, 0.2296], ["C", 0.0, 0.8333, 0.2296], ["C", 0.0, 0.3333, 0.2296], ["H", 0.1667, 0.6667, 0.2526], ["H", 0.3333, 0.0, 0.2526], ["H", 0.1667, 0.1667, 0.2526], ["H", 0.3333, 0.5, 0.2526], ["H", 0.5, 0.8333, 0.2526], ["H", 0.5, 0.3333, 0.2526], ["H", 0.6667, 0.6667, 0.2526], ["H", 0.8333, 0.0, 0.2526], ["H", 0.6667, 0.1667, 0.2526], ["H", 0.8333, 0.5, 0.2526], ["H", 0.0, 0.8333, 0.2526], ["H", 0.0, 0.3333, 0.2526], ["Si", 0.9863, 0.8106, 0.6426], ["N", 0.3036, 0.1041, 0.7527], ["O", 0.1939, 0.7973, 0.9614], ["O", 0.3996, 0.4043, 0.7254], ["Si", 0.3473, 0.3518, 0.6929], ["O", 0.7318, 0.5047, 0.8145], ["O", 0.7182, 0.2651, 0.9006], ["O", 0.8084, 0.174, 0.9646], ["O", 0.5419, 0.5243, 0.9635], ["O", 0.5006, 0.9773, 0.7702], ["Si", 0.4819, 0.1654, 0.9542], ["Ga", 0.1801, 0.113, 0.6523], ["N", 0.5226, 0.6329, 0.8219], ["N", 0.2047, 0.5601, 0.9234], ["Ga", 0.1644, 0.1783, 0.9391], ["O", 0.192, 0.4497, 0.816], ["Ga", 0.3465, 0.6348, 0.6872], ["O", 0.6083, 0.7989, 0.7614], ["Ga", 0.5536, 0.6146, 0.7377], ["O", 0.4901, 0.0276, 0.9666], ["O", 0.1234, 0.7922, 0.6212], ["O", 0.8232, 0.1082, 0.7674], ["O", 0.7138, 0.9791, 0.8176], ["Ga", 0.846, 0.9891, 0.667], ["O", 0.904, 0.3916, 0.8253], ["Ga", 0.901, 0.995, 0.8212], ["N", 0.6607, 0.3615, 0.6284], ["O", 0.944, 0.2835, 0.7226], ["O", 0.3986, 0.9169, 0.7086], ["O", 0.6285, 0.3052, 0.9665], ["Ga", 0.8374, 0.4688, 0.648], ["O", 0.1437, 0.9252, 0.6636], ["Ga", 0.6708, 0.0857, 0.791], ["O", 0.9831, 0.0539, 0.7363], ["Si", 0.1793, 0.3123, 0.7984], ["Ga", 0.1564, 0.0414, 0.7265], ["O", 0.1567, 0.3455, 0.9647], ["O", 0.0226, 0.149, 0.6654], ["N", 0.3456, 0.314, 0.7998], ["Ga", 0.3583, 0.6014, 0.841], ["O", 0.0555, 0.0146, 0.9065], ["O", 0.6962, 0.0142, 0.6684], ["O", 0.2407, 0.1733, 0.6934], ["Ga", 0.5768, 0.8221, 0.9286], ["O", 0.0351, 0.7022, 0.823], ["O", 0.158, 0.3428, 0.6232], ["Si", 0.1948, 0.8269, 0.8389], ["O", 0.748, 0.9882, 0.9155], ["O", 0.2705, 0.4392, 0.6809], ["N", 0.5845, 0.4847, 0.7646], ["Ga", 0.1717, 0.661, 0.6374], ["O", 0.8227, 0.6413, 0.9651], ["Ga", 0.0047, 0.2949, 0.647], ["O", 0.3494, 0.6743, 0.9681], ["O", 0.1527, 0.8834, 0.8678], ["Si", 0.3252, 0.5109, 0.9093], ["O", 0.6702, 0.4712, 0.9202], ["Si", 0.0801, 0.7076, 0.7431], ["Si", 0.0771, 0.4162, 0.9431], ["Ga", 0.815, 0.8671, 0.7527], ["O", 0.7917, 0.4385, 0.7144], ["O", 0.9481, 0.9382, 0.8535], ["O", 0.9981, 0.5005, 0.6227], ["O", 0.0624, 0.5671, 0.7249], ["Si", 0.0922, 0.9986, 0.8735], ["O", 0.9388, 0.6549, 0.7643], ["Ga", 0.2287, 0.8565, 0.6909], ["O", 0.234, 0.7817, 0.76], ["O", 0.5016, 0.4949, 0.6226], ["N", 0.2894, 0.3325, 0.915], ["O", 0.6304, 0.2075, 0.812], ["Ga", 0.5394, 0.4854, 0.8052], ["O", 0.796, 0.3728, 0.7728], ["Ga", 0.8852, 0.7306, 0.6989], ["O", 0.0241, 0.9737, 0.623], ["Si", 0.9323, 0.4186, 0.7095], ["O", 0.4158, 0.846, 0.9237], ["O", 0.0057, 0.4829, 0.9648], ["O", 0.1165, 0.3076, 0.7657], ["Si", 0.2838, 0.73, 0.9428], ["O", 0.3351, 0.1656, 0.9663], ["O", 0.4918, 0.7547, 0.6649], ["Ga", 0.753, 0.4879, 0.7504], ["O", 0.4678, 0.1808, 0.9206], ["Ga", 0.889, 0.6962, 0.8024], ["O", 0.3289, 0.4696, 0.872], ["O", 0.937, 0.6527, 0.6659], ["Ga", 0.8818, 0.9312, 0.931], ["N", 0.3452, 0.1991, 0.6277], ["O", 0.6586, 0.8394, 0.965], ["O", 0.5022, 0.9692, 0.626], ["Ga", 0.6383, 0.7935, 0.8015], ["O", 0.6726, 0.8563, 0.623], ["N", 0.2721, 0.9717, 0.8154], ["Si", 0.341, 0.3137, 0.8813], ["O", 0.4861, 0.3792, 0.673], ["O", 0.3207, 0.6625, 0.6204], ["Ga", 0.437, 0.8398, 0.7403], ["Ga", 0.2727, 0.1417, 0.8244], ["O", 0.7522, 0.7427, 0.9233], ["O", 0.0745, 0.1514, 0.811], ["Ga", 0.7916, 0.1758, 0.9246], ["Si", 0.6017, 0.3186, 0.9036], ["O", 0.4872, 0.6393, 0.9124], ["Si", 0.6897, 0.5957, 0.9424], ["N", 0.2503, 0.6982, 0.8425], ["N", 0.8415, 0.8371, 0.7932], ["N", 0.2301, 0.1655, 0.862], ["Si", 0.5772, 0.8951, 0.6459], ["O", 0.8473, 0.1894, 0.6236], ["O", 0.9872, 0.2905, 0.9203], ["N", 0.0771, 0.8307, 0.7184], ["O", 0.8777, 0.8402, 0.6674], ["N", 0.7493, 0.7219, 0.724], ["Ga", 0.0807, 0.5419, 0.8282], ["Ga", 0.3246, 0.9762, 0.7773], ["Si", 0.9672, 0.1958, 0.7486], ["O", 0.9343, 0.3922, 0.6738], ["O", 0.8503, 0.6936, 0.6211], ["O", 0.4117, 0.6662, 0.725], ["N", 0.0139, 0.0314, 0.9605], ["Si", 0.4994, 0.3565, 0.6387], ["Ga", 0.4069, 0.3001, 0.7588], ["O", 0.206, 0.6828, 0.6752], ["Si", 0.7655, 0.3689, 0.8071], ["O", 0.5076, 0.3403, 0.877]]}, "definitions": "The barrier for holes is the channel's valence edge less the insulator's, and that for electrons is the insulator's conduction edge less the channel's. By our own rule, the glass's valence edge passes over one filled level for every 20 anions, which in oxides usually puts it 0.2 to 0.7 eV under the highest, and with nitrogen can put it further. Its conduction edge passes over up to as many empty levels that are spread over fewer than ten atoms.", "run_times": ["r²SCAN and HSE06 on the channel's crystal (8 atoms): 8 s on 16 vCPUs (Intel Xeon).", "melt, quench and vibrations of the glass with PET-MAD, 6 runs (122 atoms): 2,170 to 2,430 s each on 4 vCPUs (AMD EPYC).", "r²SCAN relaxation of the glass in the DFT code, 6 runs (122 atoms): 213 to 1,553 s each on 16 vCPUs (AMD EPYC, Intel Xeon).", "levels of the glass in the DFT code, once with HSE06 and twice with dielectric-dependent PBE0, 6 runs (122 atoms): 435 to 657 s each on 16 vCPUs (AMD EPYC, Intel Xeon).", "melt and quench of the insulator on the channel with PET-MAD, 10 runs (294 atoms): 755 to 1,764 s each on 16 vCPUs (AMD EPYC, Intel Xeon).", "r²SCAN relaxation of the stack in the DFT code, 10 runs (390 atoms): 219 to 410 s each on 16 vCPUs (AMD EPYC, Intel Xeon)."]}